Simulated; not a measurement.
{"formula": "C10H6CrO5", "space_group": "P-1", "property": "relaxed structure and formation energy", "method": {"name": "r²SCAN+rVV10", "program": "dft", "known_error": "On molecular and organic crystals with hydrogen in our tests, none with a Hubbard U, it put 14 formation energies 0.1 eV per atom below their measured enthalpies, and made volumes 5% too small, on average. Its competing phases and elements may have used any of our builds. Put on one zero, their energies agreed within 0.13 meV per atom in nine of ten, but about one magnetic run in fifty ended in another state."}, "notes": ["The hull is built from a list of measured and predicted phases of these elements, in the same method. Most of those were relaxed by a learned potential and then loosely by DFT, which in a few left the potential's cell as it was.", "In our tests the cohesive energies of 22 transition metals missed by 0.4 eV per atom on average, and a compound carries its elements' errors in proportion.", "The formation energy leaves out zero-point energy, which matters with so much hydrogen.", "The cohesive energy is relative to free atoms, and not to free molecules.", "An organic compound can lie far above the hull and still keep, since its bonds change only over high barriers.", "The groups are judged by their atoms' distances, and leave out bonds to metals.", "A label such as H1 counts that element's sites, in the structure's order.", "Our list of phases has no other structure of this formula, so none was compared.", "In a crystal of molecules, the gap in r²SCAN+rVV10 was typically 35 to 45% narrower than by G₀W₀ in our tests."], "structure": {"cell": {"a": 6.769, "b": 7.047, "c": 10.947, "alpha": 88.81, "beta": 82.64, "gamma": 64.46}, "sites": [["Cr", "2i", 0.1973, 0.1296, 0.2135], ["H", "2i", 0.0814, 0.4103, 0.7881], ["H", "2i", 0.1566, 0.1274, 0.487], ["H", "2i", 0.3034, 0.4801, 0.1101], ["H", "2i", 0.3851, 0.811, 0.8068], ["H", "2i", 0.4827, 0.62, 0.4223], ["H", "2i", 0.4564, 0.989, 0.6185], ["C", "2i", 0.0135, 0.3728, 0.3593], ["C", "2i", 0.0334, 0.9896, 0.2663], ["C", "2i", 0.0549, 0.4709, 0.2518], ["C", "2i", 0.0731, 0.1845, 0.0708], ["C", "2i", 0.1926, 0.2066, 0.4076], ["C", "2i", 0.2139, 0.5735, 0.5814], ["C", "2i", 0.2738, 0.4084, 0.1943], ["C", "2i", 0.4084, 0.1433, 0.3489], ["C", "2i", 0.4124, 0.8828, 0.1404], ["C", "2i", 0.4489, 0.2439, 0.2413], ["O", "2i", 0.0069, 0.7779, 0.0194], ["O", "2i", 0.0782, 0.0915, 0.6973], ["O", "2i", 0.25, 0.6775, 0.4969], ["O", "2i", 0.3674, 0.4088, 0.625], ["O", "2i", 0.4558, 0.2762, 0.904]], "relaxed_in": "r²SCAN+rVV10", "before_relaxation": {"source": "a measured one from the Crystallography Open Database", "space_group": "P-1", "cell": {"a": 7.035, "b": 7.233, "c": 11.152, "alpha": 88.71, "beta": 81.73, "gamma": 63.01}, "sites": [["Cr", "2i", 0.1873, 0.1306, 0.215], ["H", "2i", 0.0686, 0.4255, 0.7724], ["H", "2i", 0.16, 0.1332, 0.476], ["H", "2i", 0.2866, 0.4679, 0.1295], ["H", "2i", 0.4264, 0.8123, 0.8009], ["H", "2i", 0.4788, 0.6357, 0.4268], ["H", "2i", 0.4887, 0.9777, 0.6255], ["C", "2i", 0.0096, 0.3665, 0.3618], ["C", "2i", 0.0231, 0.9968, 0.2652], ["C", "2i", 0.0475, 0.4652, 0.2575], ["C", "2i", 0.0706, 0.1884, 0.0729], ["C", "2i", 0.1852, 0.199, 0.4063], ["C", "2i", 0.2149, 0.575, 0.5785], ["C", "2i", 0.2606, 0.3996, 0.1979], ["C", "2i", 0.3949, 0.133, 0.3456], ["C", "2i", 0.4017, 0.8801, 0.1408], ["C", "2i", 0.4325, 0.2334, 0.2403], ["O", "2i", 0.0039, 0.7736, 0.0154], ["O", "2i", 0.0856, 0.0809, 0.7016], ["O", "2i", 0.2465, 0.6781, 0.4942], ["O", "2i", 0.3657, 0.4159, 0.6185], ["O", "2i", 0.4702, 0.2772, 0.9033]]}}, "values": {"formation_energy_eV_per_atom": -0.436, "energy_above_hull_meV_per_atom": 338, "cohesive_energy_eV_per_atom": 5.39, "band_gap_eV": 2.52, "gap_is_direct": false, "least_direct_gap_eV": 2.54, "density_g_per_cm3": 1.84, "volume_Å3_per_atom": 10.61, "magnetic_order": "none", "covalent_groups_of_non_metals_per_formula_unit": {"C7H6O2": 1, "CO": 3}, "dimensions_of_bonding": 0, "is_polar": false, "nearest_neighbours_Å": {"H–O": 1.02, "H–C": 1.08, "C–O": 1.16, "C–C": 1.4, "Cr–C": 1.82}, "neighbours": {"Cr": "9 C (3 at 1.82 to 1.83 and 6 at 2.19 to 2.24 Å)", "H1, H2, H3, H4 and H6": "1 C at 1.08 Å", "H5": "1 O at 1.02 Å, facing 1 O at 1.56 Å (O–H···O 177°)", "C1": "3 C (1 at 1.41, 1 at 1.43 and 1 at 1.48 Å) and 1 Cr at 2.19 Å", "C2, C4 and C9": "1 O at 1.16 Å and 1 Cr at 1.82 to 1.83 Å (O–C–Cr 177 to 179°)", "C3, C5, C7, C8 and C10": "1 H at 1.08 Å, 2 C at 1.40 to 1.43 Å (C–C–C 120°) and 1 Cr at 2.20 to 2.24 Å", "C6": "2 O at 1.23 and 1.31 Å (124° apart) and 1 C at 1.48 Å", "O1, O2, O3 and O5": "1 C at 1.16 to 1.23 Å", "O4": "1 H at 1.02 Å and 1 C at 1.31 Å"}, "lowest_mixture_of_other_formulas": [{"formula": "C", "share_of_atoms": 0.443}, {"formula": "Cr(OH)3", "space_group": "R-3", "share_of_atoms": 0.318, "formation_energy_eV_per_atom": -1.597, "structure_is_by_analogy": true}, {"formula": "H2O", "space_group": "R-3", "share_of_atoms": 0.204, "formation_energy_eV_per_atom": -1.067, "structure_is_from": "the Materials Project"}, {"formula": "CO2", "space_group": "Pa-3", "share_of_atoms": 0.034, "formation_energy_eV_per_atom": -1.384, "structure_is_from": "the Materials Project"}], "energy_above_that_mixture_meV_per_atom": 338}, "measured": ["Measured at 208 K: a = 7.035 Å, b = 7.233 Å, c = 11.152 Å, α = 88.71°, β = 81.73° and γ = 63.01° (New Journal of Chemistry, 1999; COD 7051438). The relaxed volume is 6.6% smaller. In the measured cell, the relaxed fractional coordinates put every atom but H within 0.17 Å of its measured place, and every H within 0.30 Å. A measured place of H is often rough, above all where it was found with X-rays, which hardly see H and put it too near the atom that it is bonded to.", "Measured: volume 11.36 Å³/atom (208 K, diffraction)."], "notes_on_the_results": {"notes": ["DFT reaches this structure both by itself and after a learned potential has taken the relaxation's first steps. No distortion of lower symmetry was looked for, except any that an order of spins or orbitals brings, so the crystal may be unstable against one.", "Its volume ends 7% smaller than in the measured structure from which it began. The calculation leaves out thermal and zero-point expansion.", "The strongest bonds, judged by their lengths, form separate CrH₆C₁₀O₅ groups, and the shortest contact between those is H–O at 1.56 Å. Between atoms other than H it is O–O at 2.58 Å.", "The formation energy is relative to antiferromagnetic bcc Cr, H₂ molecules, graphite and O₂ molecules.", "No moments survive from a start with parallel spins.", "The band gap is indirect, from Γ to a point near k = (−0.31, 0.35, 0.3). The least direct gap lies at a point near k = (0.32, −0.31, 0.58). Here k is in the reciprocal axes of the conventional cell."]}, "run_times": {"relaxation_and_ground_state": ["The learned potential PET-OMat, first guess at the structure, which DFT may not use (44 atoms): 28 s on 4 vCPUs (Intel Xeon).", "r²SCAN+rVV10 single point, 2 runs (44 atoms, 18 k-points, spin-polarised): 13 to 15 s each on 16 vCPUs.", "r²SCAN+rVV10 relaxation, 5 runs (44 atoms): from 12 s (24 k-points, 2 steps) to 36 s (18 k-points, 16 steps) on 16 vCPUs (AMD EPYC), summing to 1.7 min.", "r²SCAN+rVV10 single point with band energies, 2 runs (44 atoms, 24 k-points): 11 s (bands at 62 k-points) and 18 s (bands at 87 k-points) on 16 vCPUs (AMD EPYC).", "Together these used 45 vCPU-minutes."]}}